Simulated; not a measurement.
{"formula": "Rh2O3", "space_group": "Pbcn", "property": "point defect", "of": {"defect": "Ho on Rh's site"}, "method": {"name": "HSE06 supercell at one k-point, with the atoms held where r²SCAN left them after a search in PBEsol, and corrected for its size, with the 4f electrons of Ho held in the core, as many as Ho³⁺ has", "program": "VASP 6.6.1, with our DFT code for the band gap and the permittivities, and pydefect 0.10.1 for the correction", "known_error": "This sort of defect wasn't checked systematically, but donors' levels deeper than 0.1 eV were 0.3 eV from measured ones on average, and anion vacancies' 0.5 eV; any level at which the 4f shell of Ho gains or loses an electron is missing, and so is any charge that needs one."}, "notes": ["Charges from +2 to −2 were calculated, in a supercell of 80 atoms whose images lie 10.4 Å apart. There, at one mean-value k-point, away from Γ, VASP relaxed 15 defect structures with PBEsol, and then, with r²SCAN, the best at each charge that the defect held. A relaxation stops, often at its first step in the second functional, once it is predicted to gain under 4 meV more in the first or 8 meV in the second, and that gain is counted. One that runs out of steps may have up to 50 meV left. The size correction (after Kumagai and Oba) uses a static permittivity of 15.7 to 18.1 by axis.", "The 4f electrons of Ho are held in the core, so any band edge, level or trapping that they would bring is left out.", "An electron that might trap itself beside it wasn't sought. Only the nearest neighbours are listed, so longer bonds may be left out.", "In such a compound of Rh, HSE06's gap may be too wide as well as too narrow, and the levels' depths err with it.", "The remaining notes are on the crystal's structure and ground state.", "The measured crystal that matches it was made under high pressure, and may be only metastable at normal pressure."], "caution": "Some of these results are doubtful; see the notes after them.", "values": {"host_band_gap_eV": 2.54, "stable_charges": [0], "transition_levels": []}, "structure": {"cell": {"a": 7.265, "b": 5.183, "c": 5.389}, "sites": [["Rh", "8d", 0.1063, 0.2497, 0.0308], ["O", "4c", 0, 0.5511, 0.25], ["O", "8d", 0.1512, 0.1062, 0.3872]], "relaxed_in": "r²SCAN", "starting_structure": "a measured one from the Crystallography Open Database"}, "ground_state": {"method": "r²SCAN", "program": "our DFT code", "energy_above_hull_meV_per_atom": 0, "magnetic_order": "none"}, "notes_on_the_results": {"notes": ["VASP then ran HSE06 on two of the defect's structures and on the perfect cell, with the atoms held. Those are the states that were stable in r²SCAN or might become so, and the hybrid hasn't tested any other charge. The valence-band top is the perfect cell's highest level, moved by r²SCAN's step from its k-point to the true top, and the gap of 2.5 eV is HSE06's by our DFT code.", "A carrier is widely spread in the hybrid. In so small a cell its exchange with itself and the size correction then make its level too deep, so that isn't settled.", "A charge of +1 isn't counted, since its last carriers are probably the band's own, which only so small a cell holds near the defect.", "As the Fermi level rises through the gap, the defect's charge seems to go from +1 to 0. (+1/0) isn't settled, and came out 0.05 eV above the valence-band top and 2.49 eV below the conduction-band bottom. No negative state was found to be stable in the gap.", "Counting from the valence-band top, the study from r²SCAN's energies, in the same gap, has no level in the gap.", "At a charge of 0, it has 6 O at 2.13 to 2.32 Å, where Rh had 6 O at 1.99 to 2.11 Å. At a charge of +1, with one unpaired electron and 32% of the atoms' spin on one Rh, it has 6 O at 2.13 to 2.32 Å, where Rh had 6 O at 1.99 to 2.11 Å, and lies 0.3 Å off the site.", "At a charge of +1, HSE06 leaves a force of 0.7 eV/Å, net of any in the perfect cell, on an atom, so that state might gain up to some tenths of an eV by relaxing. At a charge of +1 a carrier has a wide orbital, which in so small a cell gains up to 0.16 eV too much by exchange with itself, so it may be bound that much less.", "The remaining notes are on the crystal's structure and ground state.", "In our tests on compounds of Rh, Ir, Pd, Pt or Au with oxygen or a halogen, so narrow a gap in r²SCAN was typically 45 to 65% narrower than HSE06's, which may itself be too wide."]}, "run_times": {"this_property": ["Our DFT code, r²SCAN single point (20 atoms, 54 k-points): 7 s on 4 vCPUs (AMD EPYC).", "Our DFT code, HSE06 single point with band energies (20 atoms, 90 k-points, bands at 4 k-points): 3.0 min on 16 vCPUs (AMD EPYC).", "Our DFT code, r²SCAN single point with band energies (20 atoms, 96 k-points, bands at 4 k-points): 13 s on 4 vCPUs (AMD EPYC).", "Our DFT code, r²SCAN DFPT Γ-point phonons, permittivity and Born charges with their ground state (20 atoms, 120 k-points, further k-points of its own for the field's response): 73 s on 16 vCPUs (AMD EPYC).", "pydefect, finite-size charge corrections, 14 runs: 2 to 3 s each on 4 vCPUs (AMD EPYC), summing to 31 s.", "Its runs, timed or not, include those on the perfect crystal, and the semilocal search for the defect's structures."]}}